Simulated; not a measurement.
{"formula": "As2Se3", "space_group": "Pnma", "property": "point defect", "of": {"defect": "interstitial As"}, "method": {"name": "DD-RSH-CAM supercell at one k-point, with the atoms held where r²SCAN+rVV10 left them after a search in PBEsol, and corrected for its size", "program": "VASP 6.6.1, with our DFT code for the band gap and the permittivities, and pydefect 0.10.1 for the correction", "known_error": "This sort of defect wasn't checked systematically, but donors' levels deeper than 0.1 eV were 0.4 eV from measured ones on average, and anion vacancies' 0.2 eV."}, "notes": ["Those differ slightly, which adds to the error of any difference between the runs, and can by itself fail a check.", "Charges from +3 to +1 were calculated, in a supercell of 60 atoms whose images lie 11.1 Å apart. There, at one mean-value k-point, away from Γ, VASP relaxed 14 defect structures with PBEsol, and then, with r²SCAN+rVV10, the best at each charge that the defect held. A relaxation stops, often at its first step in the second functional, once it is predicted to gain under 4 meV more in the first or 8 meV in the second, and that gain is counted. One that runs out of steps may have up to 50 meV left. The size correction (after Kumagai and Oba) uses a static permittivity of 10 to over 200 by axis.", "Only its likeliest places were calculated, so a lower one may have been missed. Only the nearest neighbours are listed, so longer bonds may be left out."], "caution": "Some of these results are doubtful; see the notes after them.", "structure": {"cell": {"a": 11.735, "b": 3.711, "c": 11.447}, "sites": [["As", "4c", 0.0521, 0.25, 0.1738], ["As", "4c", 0.3696, 0.25, 0.9599], ["Se", "4c", 0.0564, 0.25, 0.6239], ["Se", "4c", 0.2081, 0.25, 0.313], ["Se", "4c", 0.3675, 0.25, 0.5557]], "relaxed_in": "r²SCAN+rVV10", "starting_structure": "a calculated one from the Open Quantum Materials Database"}, "values": {"host_band_gap_eV": 1.21, "stable_charges": null, "transition_levels": [{"charges": "+3/+1", "above_valence_band_eV": 0.98, "below_conduction_band_eV": 0.23}, {"charges": "+1/0", "above_valence_band_eV": null, "below_conduction_band_eV": null}]}, "ground_state": {"method": "r²SCAN+rVV10", "program": "our DFT code", "energy_above_hull_meV_per_atom": 34, "magnetic_order": "none"}, "notes_on_the_results": {"notes": ["The perfect crystal gains by a distortion that a defect or a carrier set off in another calculation, so it is probably unstable at 0 K, and these numbers are for the undistorted form.", "VASP then ran DD-RSH-CAM on two of the defect's structures and on the perfect cell, with the atoms held. Those are the states that were stable in r²SCAN or might become so, and the hybrid hasn't tested any other charge. The valence-band top is the perfect cell's highest level, moved by r²SCAN's step from its k-point to the true top, and the gap of 1.2 eV is DD-RSH-CAM's by our DFT code. DD-RSH-CAM's share of exact exchange falls from 100% at short range to 7% at long range, which is the inverse of the crystal's electronic permittivity, and is half way between at 0.4 Å.", "The study in r²SCAN has these doubts. No charge more negative than +1 was calculated. The defect may rearrange again to take more carriers, so which of those are stable isn't known. The hybrid ran only on its structures, so a level beside a charge of 0 isn't settled here either.", "As the Fermi level rises through the gap, the defect's charge seems to go from +3 to +1, then 0. (+3/+1) lies 0.98 eV above the valence-band top and 0.23 eV below the conduction-band bottom. It takes more than one electron at once (negative U), and there the charge +2 lies 0.21 eV higher by a hydrogen-like estimate. (+1/0) is shallow: no supercell had that charge, and a hydrogen-like model with a calculated band mass of 0.32 free-electron masses binds it by under 0.01 eV. No negative state was found to be stable in the gap.", "Counting from the valence-band top, the study from r²SCAN+rVV10's energies, in HSE06's gap of 1.3 eV, has (+3/+1) at 0.86 eV; (+1/0) shallow, under 0.01 eV from the conduction-band bottom by a hydrogen-like model. That puts (+3/+1) 0.41 eV below HSE06's conduction-band bottom. Not all of that study's levels are settled.", "At a charge of +3, it has 5 Se at 2.54 to 2.85 Å and 1 As at 2.55 Å, and one As atom has moved 0.8 Å away from it. At a charge of +1, it has 2 Se at 2.43 Å and 1 As at 2.46 Å, and one As atom has moved 1.0 Å away from it.", "At a charge of +3 and +1 at least one starting structure didn't settle, or rearranged the whole cell, and is left out. No run was made at a charge of 0, so a deeper state there isn't ruled out. No run was made at a negative charge, since the search stops where PBEsol shows no level of the defect's own for more electrons, so such a state isn't ruled out. The search stops at a charge of +3, though the defect has more electrons to lose. So a level may be missing where the Fermi level is low.", "The remaining notes are on the crystal's structure and ground state.", "The crystal lies 34 meV per atom above another structure of this formula, a measured one (COD 9011471) in space group P2_1/c, whose strongest bonds, judged by their lengths, form layers.", "At its size, the gap in r²SCAN+rVV10 is typically 20 to 40% too narrow, by our tests, and can be under half the real one."]}, "run_times": {"this_property": ["Our DFT code, r²SCAN DFPT permittivity and Born charges with their ground state (20 atoms, 48 k-points, 400-point k-mesh for the field's response in a reduced basis): 22 min on 16 vCPUs (AMD EPYC).", "Our DFT code, RPA@r²SCAN dielectric matrix at one q-point with its ground state (20 atoms, 3 k-points, 2,080 empty bands, 150 eV screening cutoff): 2.2 min on 16 vCPUs (AMD EPYC).", "Our DFT code, DD-RSH-CAM single point (20 atoms, 32 k-points): 2.8 min on 32 vCPUs (AMD EPYC).", "Our DFT code, DD-RSH-CAM's screened stand-in single point with band energies (20 atoms, 32 k-points, bands at 4 k-points): 4.2 min on 32 vCPUs (AMD EPYC).", "Our DFT code, r²SCAN single point, 2 runs (20 atoms): 15 s (16 k-points) and 38 s (90 k-points) on 4 vCPUs (AMD EPYC).", "Our DFT code, r²SCAN single point with band energies, 3 runs (20 atoms, 48 k-points): from 15 s (bands at 15 k-points) to 61 s (bands at 89 k-points) on 16 vCPUs, summing to 93 s.", "Our DFT code, r²SCAN single point with band energies (20 atoms, 48 k-points, bands at 4 k-points): 29 s on 4 vCPUs (AMD EPYC).", "Our DFT code, HSE06 single point with band energies (20 atoms, 32 k-points, bands at 4 k-points): 4.0 min on 32 vCPUs (AMD EPYC).", "Our DFT code, r²SCAN DFPT Γ-point phonons, permittivity and Born charges with their ground state (20 atoms, 48 k-points, 400-point k-mesh for the field's response in a reduced basis): 48 min on 16 vCPUs (AMD EPYC).", "Our DFT code, r²SCAN DFPT permittivity and Born charges with their ground state (20 atoms, 180 k-points, further k-points of its own for the field's response): 6.8 min on 16 vCPUs (AMD EPYC).", "Our DFT code, r²SCAN DFPT Γ-point phonons with their ground state (20 atoms, 180 k-points): 4.2 min on 16 vCPUs (AMD EPYC).", "pydefect, finite-size charge corrections, 18 runs: 2 to 5 s each on 4 vCPUs (Intel Xeon), summing to 54 s.", "Its runs, timed or not, include those on the perfect crystal, and the semilocal search for the defect's structures."]}}